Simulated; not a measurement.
{"formula": "CaWON2", "space_group": "Pmc2_1", "property": "surface energy and band edges", "of": {"face": "(0 1 0)", "termination": "O, with Ca at 0.36 Å beneath it as cut"}, "method": {"name": "r²SCAN on a slab, with HSE06 for the band edges that are marked so", "program": "dft", "known_error": "In our tests on ten faces, ionisation energies were on average 0.4 eV off in HSE06 and 0.8 in r²SCAN, and up to 1.1 and 1.7 too low (MgO), and seven faces' affinities 0.3 and 0.4 eV off on average, and up to 0.9 and 1.2; the surface energy is untested."}, "notes": ["The cut breaks 19.0 Ca–O (2.74 Å) and 9.5 Ca–N (2.45 Å) bonds per nm², for the two new faces together.", "The slab is bare and stoichiometric. A learned potential (PET-OMat) chose its cut and starting positions, from which r²SCAN relaxed it, with its middle held. A reconstruction may have been missed.", "The values leave out spin–orbit coupling.", "The remaining notes are on the crystal's structure and ground state.", "The gap in r²SCAN is typically 20 to 30% too narrow, by our tests."], "structure": {"cell": {"a": 3.626, "b": 6.101, "c": 5.801}, "sites": [["Ca", "2a", 0, 0.1614, 0], ["W", "2b", 0.5, 0.3154, 0.4797], ["O", "2b", 0.5, 0.1027, 0.7203], ["N", "2a", 0, 0.2299, 0.4074], ["N", "2b", 0.5, 0.431, 0.1347]], "relaxed_in": "r²SCAN", "starting_structure": "a calculated one from the Open Quantum Materials Database", "slab": {"atoms": 40, "thickness_A": 24.4, "surface_cell": {"a": 3.63, "b": 5.8, "gamma": 90.0}}}, "values": {"surface_energy_J_per_m2": 0.63, "ionisation_energy_eV": 5.05, "electron_affinity_eV": 3.28, "ionisation_energy_hse06_eV": 5.57, "electron_affinity_hse06_eV": 3.12, "gap_at_face_eV": 1.77, "tensile_surface_stress_averaged_over_directions_N_per_m": 1.4, "outer_atoms_move_out_from_slab_middle_A": {"O": -0.15}}, "ground_state": {"method": "r²SCAN", "program": "dft", "energy_above_hull_meV_per_atom": 0, "magnetic_order": "none"}, "run_times": {"this_property": ["The learned potential PET-OMat, first guess at the structure, which DFT may not use (10 atoms): 13 s on 4 vCPUs (AMD EPYC).", "The learned potential PET-OMat, screening and relaxations of candidate slabs, 4 runs (at most 128 atoms): from 2.0 min (1 face) to 12 min (12 faces) on 16 vCPUs, summing to 19 min.", "r²SCAN relaxation in a fixed cell, 4 runs (cell with vacuum): from 12 s (40 atoms, 15 k-points, 5 steps) to 39 s (40 atoms, 9 k-points, 16 steps) on 16 vCPUs (AMD EPYC), summing to 92 s.", "r²SCAN single point, 7 runs: from 14 s (10 atoms, 108 k-points) to 52 s (40 atoms, 6 k-points, cell with vacuum) on 4 vCPUs, summing to 2.9 min.", "r²SCAN single point, 9 runs: from 12 s (40 atoms, 12 k-points, cell with vacuum) to 71 s (50 atoms, 105 k-points, cell with vacuum) on 16 vCPUs (AMD EPYC), summing to 4.4 min.", "r²SCAN single point with band energies, 2 runs (cell with vacuum): 36 s (40 atoms, 24 k-points, bands at 33 k-points) and 50 s (60 atoms, 12 k-points, bands at 22 k-points) on 16 vCPUs (AMD EPYC).", "r²SCAN single point with band energies, 2 runs (10 atoms, bands at 1 k-point): 5 s (64 k-points) and 10 s (54 k-points) on 4 vCPUs.", "HSE06 single point with band energies (10 atoms, 64 k-points, bands at 4 k-points): 12 s on 16 vCPUs (AMD EPYC).", "HSE06 single point, 2 runs (cell with vacuum): 50 s (40 atoms, 6 k-points) and 65 s (30 atoms, 12 k-points) on 16 vCPUs.", "Together these used 7.7 vCPU-hours.", "These runs were for 4 cuts of its faces together."]}}